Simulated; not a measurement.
{"formula": "Cs2TaCl4F2", "space_group": "C2/m", "property": "magnetic ground state among collinear orders", "method": {"name": "r²SCAN+rVV10", "program": "dft", "known_error": "On insulators without a U in our tests, it told rightly whether a magnet has a net moment or is an antiferromagnet in 124 of 135, missed measured ordered moments by 0.4 μB on average, and gave an order to 9 of 22 that really have none. Its competing phases and elements may have used any of our builds. Put on one zero, their energies agreed within 0.13 meV per atom in nine of ten, but about one magnetic run in fifty ended in another state."}, "notes": ["The moments are spins alone, and a site's is that within a sphere whose radius is about 0.4 of its atom's shortest bond. That holds only a third to three quarters of a 4d or 5d ion's spin.", "The values with spin–orbit coupling rest on a further run, with no atom moved and the spins started along c. All the others leave it out.", "Without a U, the gap in r²SCAN+rVV10 of a compound with moments on an open d shell can be several times too narrow.", "The magnetic orders were compared without spin–orbit coupling, which is strong on Ta, and can change which is lowest."], "caution": "Some of these results are doubtful; see the notes after them.", "structure": {"cell": {"a": 9.613, "b": 10.295, "c": 7.079, "beta": 133.27}, "sites": [["Cs", "4g", 0, 0.221, 0], ["Ta", "2c", 0, 0, 0.5], ["Cl", "4h", 0, 0.2379, 0.5], ["Cl", "4i", 0.2752, 0, 0.9692], ["F", "4i", 0.1624, 0, 0.4338]], "relaxed_in": "r²SCAN+rVV10", "starting_structure": "a calculated one, made by putting other elements into a structure from the Materials Project or the Crystallography Open Database and relaxing it with the learned potential PET-OMat"}, "values": {"magnetic_order": "antiferromagnetic", "kind_of_order_is_decided_in_this_method": true, "net_moment_μB_per_formula_unit": 0.0, "site_moments_μB": {"Ta": [0.34, -0.34]}, "with_spin_orbit": {"sizes_of_spin_moments_μB": {"Ta": 0.33}}, "without_it_on_the_same_k_points": {"sizes_of_spin_moments_μB": {"Ta": 0.34}}, "list_of_orders": [{"order": "the ground state's order (spins opposed in all of the Ta–Ta pairs at 7.02 Å, none at 7.04 Å and all at 7.08 Å)", "energy_meV_per_magnetic_atom": -3.9}, {"order": "spins opposed in none of the Ta–Ta pairs at 7.02 Å, all at 7.04 Å and none at 7.08 Å", "energy_meV_per_magnetic_atom": -3.9}, {"order": "spins opposed in all of the Ta–Ta pairs at 7.02 Å, half at 7.04 Å and none at 7.08 Å", "energy_meV_per_magnetic_atom": -2.0}, {"order": "spins opposed in none of the Ta–Ta pairs at 7.02 Å, half at 7.04 Å and all at 7.08 Å", "energy_meV_per_magnetic_atom": -2.0}, {"order": "parallel spins", "energy_meV_per_magnetic_atom": 0}]}, "ground_state": {"method": "r²SCAN+rVV10", "program": "dft", "energy_above_hull_meV_per_atom": 18}, "notes_on_the_results": {"notes": ["By their coarse meshes of k-points, the list's energies can be several meV off.", "Spins are opposed in all of the Ta–Ta pairs at 7.02 Å and in none at 7.04 Å. The spins form alternating (001) layers, 5.2 Å apart. With its spins parallel, the net moment is 1.00 μB per formula unit, which counts the spin outside the spheres too.", "This is the lowest state found from seven collinear starts. The list's distances and energies, per Ta, are from rougher runs with fewer k-points, on the structure relaxed from parallel spins. With the full k-points, and relaxed only where that promised a gain, this state lies 3.9 meV per Ta below parallel spins. Relaxing this order promised next to no gain, so its structure is the one to which the parallel start relaxed. The list leaves out further states, from 0.0 up."]}}